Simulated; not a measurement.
{"formula": "GaCrTe3", "space_group": "Pnma", "property": "magnetic ordering temperature, exchange couplings and magnons", "method": {"name": "r²SCAN+rVV10 fit to collinear orders' energies, with a classical Monte Carlo", "program": "The DFT code and UppASD 6.0.2", "known_error": "On insulators in our tests, it came within a quarter of the measured ordering temperature for 8 of 17, and was mostly too high."}, "notes": ["These values belong to the calculated collinear order, which may well not be the real one, and another order would have others.", "The couplings are from the energies of collinear orders, with the relaxed crystal held. 12 runs were made, in cells of up to 40 atoms. The k-meshes have 20 to 40 points.", "The Curie–Weiss temperature is much rougher than an ordering temperature, and can have the wrong sign where couplings compete.", "A coupling's neighbours are the number of such pairs that an atom of its first site has, on average.", "With the same couplings, quantum spins S would have mean-field and Curie–Weiss temperatures (S + 1)/S times as large as these classical ones.", "For Cr, Mn, Fe and Ni, r²SCAN's couplings are about 1.2 to 2.2 times too strong (judging by Alaei et al., arXiv:2504.15764). Classical spins order too low, which partly hides that in the temperature.", "The values leave out spin–orbit coupling.", "The remaining notes are on the crystal's structure and ground state.", "The ground state's band edges weren't searched for again with spin–orbit coupling, so its gap with that may be too wide. The ground state's two gaps alone don't show whether spin–orbit coupling has inverted the bands.", "Without a U, the gap in r²SCAN+rVV10 of a compound with moments on an open d shell can be several times too narrow.", "With spin–orbit coupling a gap in r²SCAN+rVV10 is usually too narrow, unless the bands are inverted, so it needn't be nearer the real one than the gap without.", "r²SCAN+rVV10 can choose the wrong magnetic order, or give one to a crystal that really has none."], "caution": "Some of these results are doubtful; see the notes after them.", "values": {"curie_temperature_K": null, "mean_field_temperature_K": 228, "curie_weiss_temperature_K": 228, "model_keeps_the_order": true, "magnon_bandwidth_meV": 70, "spin_wave_stiffness_meV_Å2": 29, "exchange_stiffness_pJ_per_m": 0.24, "mean_spins_with_what_they_induce_μB": {"Cr": 3.0}, "chief_couplings": [{"pair": "Cr–Cr", "distance_Å": 4.05, "neighbours": 2, "J_meV": 20.4}, {"pair": "Cr–Cr", "distance_Å": 4.17, "neighbours": 2, "J_meV": 8.6}, {"pair": "Cr–Cr", "distance_Å": 6.6, "neighbours": 2, "J_meV": -1.4}, {"pair": "Cr–Cr", "distance_Å": 7.74, "neighbours": 4, "J_meV": 0.5}, {"pair": "Cr–Cr", "distance_Å": 7.74, "neighbours": 4, "J_meV": 0.42}]}, "structure": {"cell": {"a": 10.938, "b": 4.053, "c": 13.34}, "sites": [["Ga", "4c", 0.2285, 0.25, 0.2052], ["Cr", "4c", 0.404, 0.25, 0.8883], ["Te", "4c", 0.2692, 0.25, 0.3961], ["Te", "4c", 0.4187, 0.25, 0.6764], ["Te", "4c", 0.4268, 0.25, 0.0942]], "relaxed_in": "r²SCAN+rVV10", "starting_structure": "a guess, made by putting other elements into another crystal's structure, and relaxing or resizing it with learned potentials"}, "ground_state": {"method": "r²SCAN+rVV10", "program": "dft", "energy_above_hull_meV_per_atom": 0, "magnetic_order": "ferromagnetic", "kind_of_order_is_decided_in_this_method": false}, "notes_on_the_results": {"notes": ["They are fitted to E = −Σ J e·e over pairs of unit vectors, so a positive J favours parallel spins. There are 5 couplings, out to 7.7 Å, which take in those of longer bonds. The fit has no separate term for one bond within that reach, at 7.09 Å, so its coupling is either missing or taken in by others. The model lacks a coupling between spins two steps apart along a row of neighbours, at 8.1 Å, which no order in a merely doubled cell can show. The fit misses the energies by 0.43 meV per spin, where those energies span 53 meV per spin.", "All of one atom's couplings add up to: Cr +58.9 meV.", "In the model this order is stable against every small turn, so no spiral, canting or other order lies lower. But the coupling that the model lacks, two steps along a row, can turn such an order into a spiral, and usually lowers the ordering temperature. So a spiral isn't ruled out for the crystal.", "In a classical Monte Carlo (UppASD) it orders at 60 K, against 228 K in mean field. In two directions or three the order has next to no stiffness against a slow twist, since its couplings are weak there, or cancel. The Monte Carlo's figure then rests on what little holds the order together, and on the shape of the sample that was simulated, so it isn't given as a value. Whether and where the real crystal orders would also depend on quantum fluctuations and on the anisotropy, which is left out.", "The magnons are from linear spin-wave theory without anisotropy. Their stiffness is the geometric mean of three principal values that run from 7.5 to 260 meV Å².", "The remaining notes are on the crystal's structure and ground state.", "The magnetic order is undecided, since the lowest states are too close to rank with confidence.", "The gap depends on the order: in r²SCAN+rVV10 and on the same k-points, another state, with opposed spins and no net moment, has a gap that is 0.12 eV wider."]}, "run_times": {"this_property": ["r²SCAN+rVV10 single point, 12 runs (spin-polarised): from 19 s (20 atoms, 40 k-points) to 55 s (40 atoms, 24 k-points) on 16 vCPUs, summing to 6.6 min.", "UppASD, classical Heisenberg Monte Carlo temperature scan with the model's ground state and spin waves (4 spins and 28 couplings per cell, supercells of some thousands of spins): 20 s on 16 vCPUs (AMD EPYC).", "Together these used 1.8 vCPU-hours."]}}